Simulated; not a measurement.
{"formula": "MgFePt6", "space_group": "P4/mmm", "property": "plasma frequency and Fermi velocity", "method": {"name": "r²SCAN", "program": "The DFT code and BoltzTraP2 26.3.1", "known_error": "In our tests on 28 metals, its plasma frequencies missed the measured ones by 13% in the median and were mostly too high, most of all in the magnets Fe and FeSn, at 1.7 and 2.6 times the measured."}, "notes": ["BoltzTraP2 interpolated the bands from 405 irreducible k-points. The sums over the Fermi surface are at 300 K, without spin–orbit coupling. The plasma frequency is Drude's, unscreened. All electrons are taken to have one mean free path λ, which isn't calculated. Correlations that make electrons heavier are left out.", "These are the figures of the magnetic order that is given, and can change much with that order.", "The remaining notes are on the crystal's structure and ground state.", "r²SCAN can give a metal moments that are too large, or that the real one lacks, and can choose the wrong order."], "structure": {"cell": {"a": 3.91, "c": 7.801}, "sites": [["Mg", "1a", 0, 0, 0], ["Fe", "1b", 0, 0, 0.5], ["Pt", "1c", 0.5, 0.5, 0], ["Pt", "1d", 0.5, 0.5, 0.5], ["Pt", "4i", 0, 0.5, 0.2563]], "relaxed_in": "r²SCAN", "starting_structure": "a calculated one from the Open Quantum Materials Database"}, "values": {"plasma_frequency_eV": 5.26, "rms_fermi_velocity_1e5_m_per_s": 4.58, "resistivity_times_mean_free_path_1e-16_ohm_m2": 8.95, "lowest_plasma_frequency_eV": 4.94, "highest_plasma_frequency_eV": 5.41, "resistivity_times_mean_free_path_along_best_axis_1e-16_ohm_m2": 8.65, "resistivity_times_mean_free_path_along_worst_axis_1e-16_ohm_m2": 9.59, "spin_polarisation_of_current_percent": 29}, "ground_state": {"method": "r²SCAN", "program": "dft", "energy_above_hull_meV_per_atom": 0, "magnetic_order": "ferromagnetic"}, "notes_on_the_results": {"notes": ["The plasma frequency is 5.41 eV in the ab plane and 4.94 along c, with a root mean square of 5.26.", "The resistivity times λ is 8.65 × 10⁻¹⁶ Ω m² in the ab plane and 9.59 along c, with a harmonic mean of 8.95.", "The mean plasma frequency is 4.23 eV for the majority spin and 3.13 eV for the minority spin, which add in squares. In these sums the two spins have 0.44 and 0.31 states per eV and atom, with root-mean-square velocities of 4.82 and 4.22 × 10⁵ m/s. With one relaxation time, the current's spin polarisation is 29%, in favour of the majority spin."]}, "run_times": {"this_property": ["r²SCAN single point with band energies, 5 runs (8 atoms, 810 k-points, spin-polarised): from 15 s (bands at 168 k-points) to 29 s (bands at 320 k-points) on 16 vCPUs (AMD EPYC), summing to 1.8 min.", "BoltzTraP2, band interpolation and Boltzmann transport, 3 runs (8 atoms, 16 bands): from 13 s (72 irreducible k-points) to 25 s (405 irreducible k-points) on 4 vCPUs (AMD EPYC), summing to 52 s.", "Together these used 33 vCPU-minutes."]}}